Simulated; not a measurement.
{"formula": "Mg2InSbN4", "space_group": "Pmn2_1", "property": "orbital make-up of the electronic states", "method": {"name": "r²SCAN, with Löwdin's projections of the states", "program": "our DFT code", "known_error": "In our tests on 61 crystals, our DFT code and VASP agreed within 0.05 eV on a centre and 1 point on a share nine times in ten, but another choice of orbitals often changes a share by 10 to 60% of itself, and typically moves a centre by 0.1 eV, or by 0.3 for an early metal's d and 0.7 for a metal's p."}, "notes": ["Our DFT code projects the states on free atoms' orbitals, made orthogonal by Löwdin's method, and our own script averages over energy, so counts and shares are approximate.", "A shell's centre is the mean energy of the middle 80% of its filled states, over all its element's atoms, and its marks are the means around their 10% and 90% points. Its count includes its share of the bonds, so a formally empty shell has one too.", "What a shell has below the lowest energy that is counted, as in the 2s bands of N, O and F, is left out, so its count can be short.", "Energies are from the valence-band top, and states are counted down to −12 eV, or −17 for In 5s and Sb 5s. A shell may have gaps between its marks, so its centre is a mean and needn't be a level. Weight in a distant band can pull a mark far out, and the centre too.", "The shares of the highest filled and the lowest empty state are means over any states that are degenerate with them. Those within 0.3 eV can differ, since a flatter band nearby can outweigh that state.", "These states are calculated without spin–orbit coupling, which would split In 5p and Sb 5p.", "The remaining notes are on the crystal's structure and ground state.", "The gap in r²SCAN is typically 20 to 30% too narrow, by our tests."], "caution": "Some of these results are doubtful; see the notes after them.", "structure": {"cell": {"a": 6.831, "b": 5.943, "c": 5.486}, "sites": [["Mg", "4b", 0.2492, 0.167, 0], ["In", "2a", 0, 0.335, 0.4988], ["Sb", "2a", 0, 0.6702, 0.9952], ["N", "2a", 0, 0.349, 0.1021], ["N", "2a", 0, 0.6778, 0.6319], ["N", "4b", 0.2355, 0.8337, 0.1176]], "relaxed_in": "r²SCAN", "starting_structure": "a calculated one from the Alexandria database"}, "values": {"filled_shells": {"In 5s": {"electrons_per_atom": 0.8, "centre_eV": -5.94, "lower_mark_eV": -14.2, "upper_mark_eV": -2.9}, "In 5p": {"electrons_per_atom": 1.0, "centre_eV": -2.58, "lower_mark_eV": -5.1, "upper_mark_eV": -0.9}, "Sb 5s": {"electrons_per_atom": 1.1, "centre_eV": -10.21, "lower_mark_eV": -15.6, "upper_mark_eV": -6.4}, "Sb 5p": {"electrons_per_atom": 1.4, "centre_eV": -3.53, "lower_mark_eV": -4.7, "upper_mark_eV": -2.0}, "N 2p": {"electrons_per_atom": 4.5, "centre_eV": -1.86, "lower_mark_eV": -4.7, "upper_mark_eV": -0.4}}, "shares_within_0.3_eV_of_the_valence_band_top_percent": {"N 2p": 95, "In 5p": 1, "the rest": 4}, "shares_within_0.3_eV_of_the_conduction_band_bottom_percent": {"N 2p": 19, "In 5s": 15, "Sb 5s": 10, "In 5p": 1, "the rest": 55}, "shares_of_the_highest_filled_state_percent": {"N 2p": 96, "In 5p": 1, "the rest": 3}, "shares_of_the_lowest_empty_state_percent": {"In 5s": 16, "N 2p": 12, "Sb 5s": 10, "In 5p": 1, "the rest": 62}}, "ground_state": {"method": "r²SCAN", "program": "our DFT code", "energy_above_hull_meV_per_atom": 7, "magnetic_order": "none"}, "notes_on_the_results": {"notes": ["At the conduction-band bottom the band is so light that few k-points lie near it, so the shares within 0.3 eV of it may be off by 10 points.", "The rest of the states lies in shells that aren't named, such as most elements' outer s, or in no orbital, as between the atoms. At the conduction-band bottom it is so large that the named shells are a poor description. Most metals' empty p shells aren't projected on, so their neighbours' counts and shares take in part of that weight."]}, "run_times": {"this_property": ["Our DFT code, r²SCAN single point with density of states (16 atoms, 100 k-points, 800-point k-mesh for the density of states): 45 s on 16 vCPUs (AMD EPYC)."]}}